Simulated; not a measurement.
{"material": "amorphous Zr₆₃Si₂₃Ba₁₄ oxide", "nominal_atomic_percent": {"Ba": 4.9, "O": 65.03, "Si": 8.04, "Zr": 22.03}, "how_its_cells_were_made": "The learned potential PET-MAD-S 1.6 cooled 6 melts of about 100 atoms (starting temperature 3900 to 4400 K) at 87 to 98 K/ps, with its pressure corrected to DFT's, to 45% of their starting temperature, and then to 300 K in a few ps. VASP, in r²SCAN+rVV10 without spin, then relaxed each glass's atoms and volume at 0 K. Springs kept the hot anions from pairing. So fast a quench leaves more disorder than a real glass has, and the composition may really crystallise or unmix.", "cell": "Number 4 of 6. One cell's values scatter about the glass's.", "atoms_in_the_cell": {"Ba": 5, "O": 65, "Si": 8, "Zr": 22}, "structure": {"method": "A learned potential's quench, last relaxed in r²SCAN+rVV10 by our DFT code.", "cubic_cell_side_angstrom": 11.066, "positions_angstrom": {"Ba": [[1.38, 4.42, 4.06], [6.77, 2.42, 8.12], [4.09, 9.44, 0.37], [6.15, 6.82, 9.21], [10.73, 0.92, 6.19]], "O": [[6.88, 7.46, 2.77], [7.75, 8.97, 4.71], [1.36, 6.55, 7.89], [5.69, 10.91, 6.22], [1.95, 7.16, 4.93], [3.46, 0.81, 0.2], [2.96, 10.66, 2.79], [4.84, 3.66, 1.72], [2.29, 2.53, 2.09], [9.03, 7.08, 0.61], [4.0, 4.5, 4.04], [6.69, 9.71, 0.62], [0.32, 9.7, 7.85], [8.44, 3.97, 6.47], [7.64, 0.4, 9.83], [3.13, 3.19, 10.73], [9.98, 7.85, 6.59], [3.27, 0.24, 6.28], [0.34, 10.32, 2.52], [7.78, 1.71, 5.72], [5.08, 6.64, 4.44], [7.93, 4.7, 1.99], [3.48, 7.42, 1.99], [10.57, 4.7, 8.58], [9.13, 10.74, 1.43], [0.23, 7.24, 10.67], [10.71, 1.62, 2.34], [3.77, 9.01, 4.57], [7.73, 4.74, 10.09], [1.94, 5.25, 9.99], [7.17, 6.38, 6.88], [9.88, 2.1, 9.12], [1.6, 2.35, 5.51], [5.66, 2.46, 10.56], [10.6, 4.02, 0.09], [5.68, 5.79, 0.71], [2.81, 8.59, 7.07], [0.01, 5.27, 6.11], [4.15, 1.63, 8.69], [7.81, 8.82, 9.5], [10.45, 5.24, 2.51], [2.73, 5.03, 1.61], [8.35, 2.43, 0.74], [6.23, 10.64, 3.54], [5.54, 9.92, 9.26], [0.54, 1.3, 10.88], [6.51, 3.74, 4.58], [4.55, 3.24, 6.35], [5.37, 8.27, 6.67], [1.37, 1.43, 8.4], [9.13, 3.17, 3.99], [1.43, 9.92, 0.32], [4.59, 1.89, 4.14], [8.61, 10.34, 7.13], [9.17, 0.05, 4.03], [9.38, 8.49, 2.61], [0.89, 9.63, 4.97], [8.57, 6.27, 4.7], [10.17, 10.03, 10.11], [2.95, 10.14, 9.08], [3.85, 6.05, 7.86], [3.14, 7.37, 10.07], [0.94, 7.77, 2.03], [1.75, 3.88, 7.8], [9.12, 6.82, 8.68]], "Si": [[6.93, 10.03, 10.08], [7.98, 3.21, 5.11], [2.67, 6.27, 8.94], [10.05, 0.16, 2.72], [3.28, 3.52, 1.28], [4.14, 1.92, 10.27], [0.7, 5.06, 7.53], [4.9, 3.36, 4.75]], "Zr": [[7.51, 9.4, 2.53], [9.33, 1.02, 10.69], [6.82, 7.31, 5.14], [1.17, 10.71, 9.47], [2.01, 8.86, 3.5], [8.85, 6.48, 2.66], [0.87, 8.29, 6.38], [7.53, 10.79, 5.49], [2.87, 2.16, 6.96], [1.95, 6.65, 0.58], [9.61, 3.47, 2.03], [3.81, 7.21, 5.97], [6.65, 3.95, 0.56], [0.59, 3.06, 9.59], [1.68, 0.67, 1.52], [9.09, 5.88, 6.75], [4.39, 11.0, 4.41], [9.59, 5.72, 10.31], [9.43, 8.95, 8.31], [10.58, 8.76, 0.87], [4.7, 5.9, 2.47], [4.27, 9.98, 7.55]]}}, "density": {"method": "The volume that VASP's r²SCAN+rVV10 gave after the learned potential's quench.", "known_error": "It was 4% from the measured density (root mean square) in 45 oxide glasses and dense films.", "g_per_cm3": 4.85}, "thermal_conductivity": {"method": "Calculated by the harmonic theory of Allen and Feldman, in r²SCAN+rVV10 without spin, by our plane-wave PAW DFT code. That relaxed the cell's atoms again at its volume, to 0.003 eV/Å, and found its force constants by perturbation theory, at 500 eV and Γ. They were interpolated to 4×4×4 wavevectors, with the long-ranged forces of the Born charges. A mode's diffusivity sums its couplings to the others by the heat flux, and we gave that sum's delta function a Gaussian's standard deviation of 1.2 meV, which is four spacings of the lower half of the modes. The modes have Bose–Einstein statistics, and the structure is frozen at every temperature. Anharmonicity, the long free paths of sound waves, any electrons' heat and a film's interfaces are left out.", "known_error": "It usually reads low, and it failed its check on films. For about 55 bulk oxide glasses at room temperature, it gave a median 0.8 of the measured value, and 0.65 to 1.1 for eight in ten. About a quarter of those were measured as diffusivities, which we multiplied by our own heat capacities. For 19 oxide and nitride films the median was 0.8 too, but that range was 0.5 to 1.6, and it predicted the changes between one laboratory's films no better than assuming none. In–Zn and In–Ga–Zn oxides read 0.45 to 0.75, and no oxide of Hf or Zr could be checked. Other temperatures are nearly unchecked, and the cold values can be much lower still, as Si₃N₄'s was at 100 K.", "at_300_k_w_per_m_k": 0.778, "along_x_y_and_z_at_300_k_w_per_m_k": [0.791, 0.746, 0.797], "by_temperature_w_per_m_k": {"100 K": 0.389, "150 K": 0.541, "200 K": 0.649, "250 K": 0.725, "300 K": 0.778, "400 K": 0.845, "500 K": 0.883, "600 K": 0.906}}, "dielectric_response": {"method": "Perturbation theory in r²SCAN+rVV10 by our DFT code, on a shifted 2×2×2 mesh, with the ions' part from the harmonic modes at Γ. One soft mode can dominate that part in a cell.", "known_error": "These weren't themselves checked against measurements. In 356 oxide cells both constants were a median 2% above those of a method in VASP, whose static constant erred by about 25% against measured oxides. That one was 1.6 to 1.8 times too high for five of nine films with much La or Zr, and only 0.4 to 0.6 of the four highest measured constants, those of Nb₂O₅, SrTa₂O₆, LaLuO₃ and a bismuth borate.", "electronic_dielectric_constant": 3.88, "static_dielectric_constant": 17.5, "mean_born_charges_e": {"Ba": 2.82, "O": -2.32, "Si": 3.48, "Zr": 4.95}}, "run_times": ["r²SCAN+rVV10 relaxation, perturbation theory with a field and Allen–Feldman sums in our DFT code (100 atoms): 479 s on 16 vCPUs (AMD EPYC)."]}